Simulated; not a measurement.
{"formula": "InNb4S8", "space_group": "F-43m", "property": "relaxed structure and formation energy", "method": {"name": "r²SCAN", "program": "dft", "known_error": "On compounds other than oxides and halides in our tests, it missed measured formation enthalpies by 0.06 eV per atom and volumes by 1.6% on average. Its competing phases and elements may have used any of our builds. Put on one zero, their energies agreed within 0.13 meV per atom in nine of ten, but about one magnetic run in fifty ended in another state."}, "notes": ["A learned potential took the relaxation's first steps, and DFT finished it. No distortion of lower symmetry was looked for, except any that an order of spins or orbitals brings, so the crystal may be unstable against one.", "The hull is built from a list of measured and predicted phases of these elements, in the same method. Most of those were relaxed by a learned potential and then loosely by DFT, which in a few left the potential's cell as it was.", "In our tests the cohesive energies of 22 transition metals missed by 0.4 eV per atom on average, and a compound carries its elements' errors in proportion.", "The states at the Fermi level are averaged over about 0.1 eV.", "A label such as S1 counts that element's sites, in the structure's order.", "The formation energy is relative to tetragonal In, bcc Nb and orthorhombic S₈."], "caution": "Some of these results are doubtful; see the notes after them.", "structure": {"cell": {"a": 10.186}, "sites": [["In", "4a", 0, 0, 0], ["Nb", "16e", 0.3956, 0.3956, 0.3956], ["S", "16e", 0.1387, 0.1387, 0.1387], ["S", "16e", 0.63, 0.63, 0.63]], "relaxed_in": "r²SCAN", "before_relaxation": {"source": "a calculated one from the Alexandria database", "space_group": "F-43m", "cell": {"a": 10.24}, "sites": [["In", "4a", 0, 0, 0], ["Nb", "16e", 0.3954, 0.3954, 0.3954], ["S", "16e", 0.1395, 0.1395, 0.1395], ["S", "16e", 0.6302, 0.6302, 0.6302]]}}, "values": {"formation_energy_eV_per_atom": -1.179, "energy_above_hull_meV_per_atom": 33, "cohesive_energy_eV_per_atom": 5.16, "band_gap_eV": 0.0, "states_at_fermi_level_per_eV_per_atom": 0.54, "unenhanced_sommerfeld_coefficient_mJ_per_K2_per_mol_of_atoms": 1.28, "density_g_per_cm3": 4.67, "volume_Å3_per_atom": 20.32, "magnetic_order": "none", "list_of_orders": [{"order": "parallel spins", "energy_meV_per_magnetic_atom": -1.2}, {"order": "no moments", "energy_meV_per_magnetic_atom": 0}], "dimensions_of_bonding": 3, "is_polar": false, "nearest_neighbours_Å": {"Nb–S": 2.42, "In–S": 2.45}, "neighbours": {"In": "4 S at 2.45 Å [InS₄ tetrahedron]", "Nb": "6 S (3 at 2.42 and 3 at 2.66 Å) and 3 Nb at 3.01 Å [NbS₆ octahedron, uneven bonds, angles 74 to 102°]", "S1": "1 In at 2.45 Å and 3 Nb at 2.66 Å", "S2": "3 Nb at 2.42 Å"}, "lowest_mixture_of_other_formulas": [{"formula": "Nb3S5", "space_group": "P1", "share_of_atoms": 0.615, "formation_energy_eV_per_atom": -1.31, "structure_is_from": "the Materials Project"}, {"formula": "In2S3", "space_group": "I4_1/amd", "share_of_atoms": 0.192, "formation_energy_eV_per_atom": -0.767, "structure_is_from": "the Materials Project"}, {"formula": "Nb2S3", "space_group": "P6_322", "share_of_atoms": 0.192, "formation_energy_eV_per_atom": -1.341, "structure_is_from": "our own calculations"}], "energy_above_that_mixture_meV_per_atom": 32}, "notes_on_the_results": {"notes": ["Through its 4 S, In shares corners with 12 Nb. Through its 6 S, Nb shares edges with 6 Nb, and corners with 3 In.", "The crystal lies 33 meV per atom above another structure of this formula, one built by analogy with a form of NiNb₄S₈, in space group P6_3/mmc. That structure has a formation energy of −1.213 eV per atom and 19.8 Å³ per atom, and is listed with 26 atoms in its primitive cell. On its own mesh of k-points, that structure's gap is zero in r²SCAN.", "The relaxed crystal is itself among the listed phases, one built by analogy.", "No state is clearly lower than this one, of those found from seven collinear starts. The list's distances and energies, per Nb, are from rougher runs with fewer k-points, on the structure relaxed from parallel spins. With the two compared states relaxed and with the full k-points, the lowest of them lies 0.1 meV per Nb below this state, which is too little to count.", "Its Fermi level lies about 0.2 eV above a gap of about 0.4 eV, with 1 electron between them for every 13 atoms."]}, "run_times": {"relaxation_and_ground_state": ["The learned potential PET-MAD, first guess at the structure, which DFT may not use (13 atoms): 11 s on 4 vCPUs (AMD EPYC).", "r²SCAN single point, 10 runs (13 atoms): from 8 s (128 k-points, light settings) to 68 s (5×5×5 k-mesh, spin-polarised, light settings) on 4 vCPUs (Intel Xeon), summing to 4.5 min.", "r²SCAN single point, 3 runs (26 atoms, 64 k-points, spin-polarised, light settings): 7 to 26 s each on 16 vCPUs, summing to 56 s.", "r²SCAN relaxation (13 atoms, 5×5×5 k-mesh, 4 steps): 18 s on 4 vCPUs (Intel Xeon).", "r²SCAN single point with band energies (13 atoms, 6×6×6 k-mesh, bands at 47 k-points): 41 s on 4 vCPUs (Intel Xeon).", "Together these used 38 vCPU-minutes."]}}